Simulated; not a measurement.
{"formula": "Rb4ThMo4O16", "space_group": "C2/c", "property": "point defect", "of": {"defect": "Mo on Th's site"}, "method": {"name": "HSE06 supercell at one k-point, with the atoms held where r²SCAN left them after a search in PBEsol, and corrected for its size", "program": "VASP 6.6.1, with our DFT code for the band gap and the permittivities, and pydefect 0.10.1 for the correction"}, "notes": ["Charges from +2 to −2 were calculated, in a supercell of 100 atoms whose images lie 12.8 Å apart. There, at one mean-value k-point, away from Γ, VASP relaxed 24 defect structures with PBEsol, and then, with r²SCAN, the best at each charge that the defect held. A relaxation stops, often at its first step in the second functional, once it is predicted to gain under 4 meV more in the first or 8 meV in the second, and that gain is counted. One that runs out of steps may have up to 50 meV left. The size correction (after Kumagai and Oba) uses a static permittivity of 7.3 to 10.3 by axis.", "Where Mo has a partly filled d or f shell, its levels are less sure, since its structures and spins come from semilocal functionals, and a hybrid too can misplace such a shell.", "Each charge's spin was chosen at a k-point that splits degenerate levels, and in PBEsol unless another came close there, so a higher one may be the true one. Only the nearest neighbours are listed, so longer bonds may be left out.", "In such a compound of Mo, HSE06's gap may be too wide as well as too narrow, and the levels' depths err with it.", "The remaining notes are on the crystal's structure and ground state.", "In a wide-gap oxide of Ti, V, Nb, Ta, Mo or W, the gap in r²SCAN is typically 0 to 15% below the measured edge of absorption, by our tests."], "caution": "Some of these results are doubtful; see the notes after them.", "structure": {"cell": {"a": 26.921, "b": 6.39, "c": 11.408, "beta": 114.05}, "sites": [["Rb", "8f", 0.1106, 0.2483, 0.2058], ["Rb", "8f", 0.2253, 0.2523, 0.6494], ["Th", "4e", 0, 0.7475, 0.25], ["Mo", "8f", 0.0509, 0.2453, 0.474], ["Mo", "8f", 0.1637, 0.2176, 0.9182], ["O", "8f", 0.0027, 0.0535, 0.381], ["O", "8f", 0.0318, 0.362, 0.5919], ["O", "8f", 0.0554, 0.4408, 0.3678], ["O", "8f", 0.0911, 0.1583, 0.8393], ["O", "8f", 0.114, 0.1328, 0.5546], ["O", "8f", 0.1806, 0.4221, 0.8389], ["O", "8f", 0.1834, 0.2852, 0.0804], ["O", "8f", 0.1976, 0.01, 0.4051]], "relaxed_in": "r²SCAN", "starting_structure": "a measured one from the Crystallography Open Database"}, "values": {"host_band_gap_eV": 5.15, "stable_charges": [2, 1, 0, -1], "transition_levels": [{"charges": "+2/+1", "above_valence_band_eV": 1.89, "below_conduction_band_eV": 3.26}, {"charges": "+1/0", "above_valence_band_eV": 2.8, "below_conduction_band_eV": 2.34}, {"charges": "0/-1", "above_valence_band_eV": 3.9, "below_conduction_band_eV": 1.24}]}, "ground_state": {"method": "r²SCAN", "program": "our DFT code", "energy_above_hull_meV_per_atom": 0, "magnetic_order": "none"}, "notes_on_the_results": {"notes": ["VASP then ran HSE06 on five of the defect's structures and on the perfect cell, with the atoms held. Those are the states that were stable in r²SCAN or might become so, with any other spin that lay lowest in PBEsol but that neither of the two could hold, and the hybrid hasn't tested any other charge. The valence-band top is the perfect cell's highest level, moved by r²SCAN's step from its k-point to the true top, and the gap of 5.1 eV is HSE06's by our DFT code. These values leave out spin–orbit coupling, which hardly changes the ground state's gap.", "As the Fermi level rises through the gap, the defect's charge goes from +2 to +1, then 0, then −1. (+2/+1) lies 1.89 eV above the valence-band top and 3.26 eV below the conduction-band bottom. (+1/0) lies 2.80 eV above the valence-band top and 2.34 eV below the conduction-band bottom. (0/−1) lies 3.90 eV above the valence-band top and 1.24 eV below the conduction-band bottom.", "Counting from the valence-band top, the study from r²SCAN's energies, in the same gap, has (+2/+1) at 2.07 eV; (+1/0) at 2.94 eV; (0/−1) at 3.86 eV; (−1/−2) at 4.93 eV.", "At a charge of +2, it has 6 O at 1.78 to 2.08 Å, where Th had 8 O at 2.32 to 2.50 Å (of which 2 O are now 3.27 to 3.32 Å away), and lies 0.5 Å off the site, and 3 O atoms have moved 0.7 to 1.0 Å towards the defect's site. At a charge of +1, with one unpaired electron and 84% of the atoms' spin on one Mo, it has 6 O at 1.85 to 2.09 Å, where Th had 8 O at 2.32 to 2.50 Å (of which 2 O are now 3.29 Å away), and lies 0.5 Å off the site, and 8 O atoms have moved 0.5 to 0.7 Å off their sites. At a charge of 0, with two unpaired electrons and 86% of the atoms' spin on one Mo, it has 6 O at 1.93 to 2.11 Å, where Th had 8 O at 2.32 to 2.50 Å (of which 2 O are now 3.31 to 3.34 Å away), and lies 0.5 Å off the site. At a charge of −1, with three unpaired electrons and 84% of the atoms' spin on one Mo, it has 6 O at 2.06 to 2.15 Å, where Th had 8 O at 2.32 to 2.50 Å (of which 2 O are now 3.39 Å away), and lies 0.5 Å off the site.", "At a charge of +2, HSE06 leaves a force of 1.0 eV/Å, net of any in the perfect cell, on an atom, so that state might gain up to some tenths of an eV by relaxing."], "on_the_method": {"known_error": "This sort of defect wasn't checked systematically, but donors' levels deeper than 0.1 eV were 0.3 eV from measured ones on average, and anion vacancies' 0.5 eV."}}, "run_times": {"this_property": ["Our DFT code, r²SCAN single point (50 atoms, 15 k-points): 12 s on 16 vCPUs (AMD EPYC).", "Our DFT code, HSE06 single point with band energies (50 atoms, 9 k-points, bands at 4 k-points): 6.1 min on 32 vCPUs (AMD EPYC).", "Our DFT code, r²SCAN single point with band energies (50 atoms, 36 k-points, bands at 4 k-points): 22 s on 16 vCPUs (AMD EPYC).", "Our DFT code, r²SCAN DFPT Γ-point phonons, permittivity and Born charges with their ground state (50 atoms, 15 k-points, further k-points of its own for the field's response): 4.4 min on 16 vCPUs (AMD EPYC).", "pydefect, finite-size charge corrections, 25 runs: 2 to 3 s each on 4 vCPUs, summing to 55 s.", "Its runs, timed or not, include those on the perfect crystal, and the semilocal search for the defect's structures."]}}